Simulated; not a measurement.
{"step": "W(CH3)4* → W(CH3)3* + CH3*", "face": "tetragonal WSi₂(112)", "about": "Part of a network of reactions for the thermal atomic layer deposition of WSi2 on itself. The slab was cut from the crystal at rev-vdW-DF2's lattice (a = 3.226, c = 7.858 Å), and is 8.4 Å thick, with its lowest 57% of atoms held and Si outermost. In rev-vdW-DF2 it had the lowest surface energy of 19 endings of 9 low-index faces that aren't polar, each in its smallest cell, at chemical potentials midway between those of the film's equilibria with its two neighbouring solids. In rev-vdW-DF2's tests of this slab with Cl, CO and an adatom, a finer k-mesh than the energies' moved an energy of adsorption by up to 0.005 eV (0.3%), a wider cell (where the site was the same) by 0.04 eV (2.4%), and more held layers by 0.09 eV (5.5%), where the percentages are of those energies' mean size. Its outer atoms shift off their symmetric places, in patterns that lie within 0.02 eV a cell of one another. The film is taken to be this form of the crystal, though it may grow in another, or be amorphous.", "method": "Plane-wave PAW DFT in our DFT code. rev-vdW-DF2 made the structures and vibrations, from starts that learned potentials proposed, and r²SCAN+rVV10, optB88-vdW and RPBE are single points on those structures. optB88-vdW is close kin to rev-vdW-DF2, so their agreement shows little, and RPBE has no dispersion, so it binds large fragments too weakly. A star marks what is adsorbed. Each fragment is alone in its cell on a clean face, where a film that grows is crowded and rough. Energies are electronic, with no zero-point energy unless they say so. The slab is W24Si60, with its lowest 48 atoms held, in a cell of 1.24 nm² by 25 Å, with a dipole correction. Its k-mesh is 2×2 shifted for structures and 3×3 for energies, which are extrapolated from a Gaussian smearing of 0.2 eV. Each energy had a search for lower electronic states. rev-vdW-DF2's also tested for a magnet, and the other methods have spin only where it found one. Wavenumbers are with the slab held still, so by the reduced mass the stretch of a bond to one of its atoms is too low, by up to about half where that atom is much the lighter. Reactants and products are each at their lowest found, and apart, from runs that aren't among those timed here. Atoms count as bonded within 1.22 times the sum of their covalent radii plus 0.1 Å, and hollows of different stacking aren't told apart.", "search": "The learned potential PET-MAD began 18 scans and 40 guesses with the bonds half made, and refined the lowest, which it also tried at 24 other places. Another learned potential climbed from 32 copies of the lowest tops. DFT tried 2 of the lowest paths, and a lower one may exist. Moves between sites and conformers are taken to be faster than the step. One calculator jumped between all these structures, which is the likely cause of any warning on its trajectory's energy.", "known_errors": ["Against 15 barriers of small molecules on Ru, Rh, Ir and NiAl, derived from measurements (three are those of functionals that match molecular beams, one of them RPBE), the mean absolute error was 0.41 eV (46% of the mean size) in rev-vdW-DF2, 0.50 (55%) in r²SCAN+rVV10, 0.35 (39%) in optB88-vdW and 0.16 (18%) in RPBE. On average rev-vdW-DF2 put the 7 from the gas 0.56 eV (77%) too low, the 5 splittings on the surface 0.29 eV (31%) too low and the 3 recombinations 0.28 eV (22%) too high. In rev-vdW-DF2, 29 differences between them of over 0.2 eV (0.87 on average) were 58% off, and 86% had the right sign. So rev-vdW-DF2 missed our pass mark (0.2 eV and 25%, with differences under 50% off and 85% right in sign). RPBE met it. Trends between faces are barely tested. No measured case had a halogen, a precursor or a large ligand, or was on Mo or a silicide.", "In all 26 whole reactions that were checked against tabulated enthalpies (of metal halides, carbonyls and RuO₄), all four methods put the way from the gaseous precursor to the film too far uphill, by a mean 1.6 to 1.9 eV a molecule (47% to 57% of the mean size). Their spread doesn't show this error, and how it's shared among the steps is unknown.", "A random 162 steps were searched again on PET-MAD alone, about three times as hard and from another seed. In rev-vdW-DF2 its top was over 0.1 eV lower (about 14% of a typical barrier) in 24, and that much higher in 11. Only 10 of the lower ones were converged saddles that lead to the products, and those were at most 0.5 eV lower.", "As a test of the program alone, VASP made r²SCAN+rVV10 single points on the same structures for 1099 steps of smaller fragments without spin. Its barriers differed from our DFT code's by a mean 0.004 eV (0.6% of their mean size), and by at most 0.03."], "outcome": "On the lowest proposed path DFT found no saddle, and its start relaxed straight to the products. The top is no stationary point: DFT relaxed it with its reacting coordinates held where PET-MAD's path was highest, and with springs on any other bond within the adsorbate that was about to part.", "top_above_the_reactants_eV": {"rev-vdW-DF2": 0.07, "r²SCAN+rVV10": 0.09, "optB88-vdW": 0.0, "RPBE": 0.02, "range": "0.09 eV, of values near zero (0.09 eV without RPBE)"}, "reaction_energy_eV": {"rev-vdW-DF2": -1.14, "r²SCAN+rVV10": -1.14, "optB88-vdW": -1.2, "RPBE": -1.4, "range": "0.26 eV, 21% of their mean size (0.06 eV without RPBE)", "signs": "agree"}, "rates": {"about": "By transition-state theory, at kT/h over the highest in free energy of the top and the two sides, with no tunnelling, diffusion or count of equivalent paths. Where two fragments meet, a constant is per site, and is to be multiplied by both coverages. The adsorbate's atoms vibrate harmonically on a rigid slab, with imaginary modes and those under 50 cm⁻¹ raised to that, which understates the entropy of what is loosely bound.", "°C": [200, 300, 400], "forward": {"rev-vdW-DF2_zero_point_change_to_the_top_eV": 0.01, "rev-vdW-DF2_prefactor_over_the_top_at_300_°C_per_s": "3.4e+12", "log10_rate_constant_per_s": {"rev-vdW-DF2": [11.7, 11.8, 12.0], "r²SCAN+rVV10": [11.5, 11.7, 11.8], "optB88-vdW": [12.4, 12.5, 12.5], "RPBE": [12.2, 12.3, 12.4], "range": [0.9, 0.8, 0.7], "range_without_RPBE": [0.9, 0.8, 0.7]}}, "backward": {"rev-vdW-DF2_zero_point_change_to_the_top_eV": 0.04, "rev-vdW-DF2_prefactor_over_the_top_at_300_°C_per_s": "5.4e+11", "log10_rate_constant_per_s": {"rev-vdW-DF2": [-1.5, 0.8, 2.4], "r²SCAN+rVV10": [-1.7, 0.6, 2.2], "optB88-vdW": [-1.4, 0.9, 2.5], "RPBE": [-3.7, -1.1, 0.8], "range": [2.3, 2.0, 1.7], "range_without_RPBE": [0.3, 0.3, 0.3]}}}, "in_rev-vdW-DF2": {"apart": {"W(CH3)4*": "W to 3 Si and 1 W; C to 1 Si (×2)", "W(CH3)3*": "W to 3 Si and 1 W; C to 1 Si", "CH3*": "C to 1 Si"}, "along_the_path": {"top": {"eV_against_the_top_on_the_structures_mesh": 0.0, "parting_W1–C6_Å": 2.7, "bonded": "W to 2 Si and 1 W; C to 1 Si"}, "after": {"eV_against_the_top_on_the_structures_mesh": -0.11, "parting_W1–C6_Å": 3.44, "bonded": "W to 1 Si and 1 W; C to 1 Si"}}, "at_the_top": {"bonds_to_the_slab_Å": {"W1–Si(s)": [2.52, 2.93], "W1–W(s)": [2.6], "C6–Si(s)": [1.93]}, "own_bonds_Å": {"W1–C2": 2.2, "W1–C10": 2.22, "W1–C14": 2.15}, "bader_charge_e": -0.5, "bader_charges_e": {"W1": 1.24, "C2": -0.35, "C6": -0.69, "C10": -0.32, "C14": -0.41}, "work_function_eV": {"clean": 4.63, "with_it": 4.21}, "d_band_centre_of_the_bonded_atoms_when_clean_eV": -0.31, "largest_move_of_a_slab_atom_Å": 0.63, "wavenumbers_cm-1": "47 59 81 114 126 144 149 170 194 203 217 261 302 364 390 446 473 491 495 574 626 660 700 712 730 764 810 1169 1178 1191 1267 1315 1367 1374 1380 1381 1408 1418 1428 2805 2877 2881 2886 2928 2944 2951 2964 2967 2978 3017 3021", "structure_Å": "W1 0.00 0.00 1.47; C2 1.88 -0.55 2.47; H3 2.74 0.08 2.21; H4 1.64 -0.36 3.54; H5 2.18 -1.60 2.40; C6 1.32 2.28 2.05; H7 2.33 2.21 2.47; H8 0.68 1.65 2.71; H9 0.92 3.30 2.22; C10 -0.28 -2.01 2.35; H11 0.08 -1.94 3.39; H12 0.35 -2.76 1.85; H13 -1.31 -2.42 2.38; C14 -1.64 0.96 2.47; H15 -2.48 1.22 1.81; H16 -2.01 0.21 3.20; H17 -1.37 1.87 3.04; W(s) 0.11 0.17 -1.12; Si(s) 1.46 2.16 0.13; Si(s) -1.78 -1.14 0.09"}}, "notes": ["Another path has a saddle in rev-vdW-DF2, at +0.29 eV from this top."], "run_times": ["a search for a fragment's poses with the learned potential PET-MAD (101 atoms): 1,228 s on 16 vCPUs (AMD EPYC).", "a search for a step's saddles with the learned potential PET-MAD (101 atoms): 3,020 s on 16 vCPUs (AMD EPYC).", "rev-vdW-DF2 search for a saddle and its ends in our DFT code, with the learned potential PET-MAD choosing the steps, 2 runs (101 atoms): 246 to 1,397 s each on 16 vCPUs (AMD EPYC).", "rev-vdW-DF2 relaxation of a slab in our DFT code (84 atoms): 26 s on 16 vCPUs (AMD EPYC).", "rev-vdW-DF2 single point on a slab in our DFT code, with a search for lower electronic states, 3 runs (84 to 101 atoms): 16 to 359 s each on 16 vCPUs (AMD EPYC).", "r²SCAN+rVV10 single point on a slab in our DFT code, with a search for lower electronic states, 2 runs (84 to 101 atoms): 82 to 208 s each on 16 vCPUs (AMD EPYC).", "optB88-vdW single point on a slab in our DFT code, with a search for lower electronic states, 2 runs (84 to 101 atoms): 29 to 73 s each on 16 vCPUs (AMD EPYC).", "RPBE single point on a slab in our DFT code, with a search for lower electronic states, 2 runs (84 to 101 atoms): 19 to 51 s each on 16 vCPUs (AMD EPYC).", "searches for saddles and their ends with a learned potential, and not DFT (101 atoms): 36 s on one shared H100.", "rev-vdW-DF2 force constants of an adsorbate by finite differences in our DFT code, 3 runs (101 atoms): 540 to 612 s each on 16 vCPUs (AMD EPYC)."]}